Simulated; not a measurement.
{"formula": "Sc5HfCo6", "space_group": "Cmmm", "property": "relaxed structure and formation energy", "method": {"name": "r²SCAN", "program": "dft", "known_error": "On magnetic metals in our tests, it missed measured formation enthalpies by 0.08 eV per atom and volumes by 2% on average. Its competing phases and elements may have used any of our builds. Put on one zero, their energies agreed within 0.13 meV per atom in nine of ten, but about one magnetic run in fifty ended in another state."}, "notes": ["A learned potential took the relaxation's first steps, and DFT finished it. No distortion of lower symmetry was looked for, except any that an order of spins or orbitals brings, so the crystal may be unstable against one.", "The values with spin–orbit coupling rest on a further run, with no atom moved and the spins started along c. All the others leave it out.", "The hull is built from a list of measured and predicted phases of these elements, in the same method. Most of those were relaxed by a learned potential and then loosely by DFT, which in a few left the potential's cell as it was.", "In our tests the cohesive energies of 22 transition metals missed by 0.4 eV per atom on average, and a compound carries its elements' errors in proportion.", "The states at the Fermi level are averaged over about 0.1 eV.", "A label such as Sc1 counts that element's sites, in the structure's order.", "The formation energy is relative to hcp Sc (ferromagnetic in r²SCAN, unlike the real metal; the moments lower that metal by about 40 meV per Sc atom), hcp Hf and ferromagnetic fcc Co (lower in r²SCAN than its usual form).", "Our list of phases has no other structure of this formula, so none was compared.", "r²SCAN puts the magnetic metals Cr, Fe and Co too low in energy beside many of their compounds, so one that has been made can seem unstable, most of all where that element is among its competing phases. In our tests, the formation energies of CoSb, Co₂P, Zr₂Co, HfCo₂, FeGe, FeSi and Cr₃Si lay about 0.1 to 0.2 eV per atom above measured ones, but those of Pt's alloys with Cr or Fe (CrPt₃, FePt, FePt₃ and Fe₃Pt) lay about as far below.", "r²SCAN can give a metal moments that are too large, or that the real one lacks, and can choose the wrong order."], "structure": {"cell": {"a": 4.44, "b": 13.321, "c": 6.285}, "sites": [["Sc", "2a", 0, 0, 0], ["Sc", "4i", 0, 0.3332, 0], ["Sc", "4j", 0, 0.332, 0.5], ["Hf", "2d", 0, 0, 0.5], ["Co", "4l", 0, 0.5, 0.2558], ["Co", "8n", 0, 0.1645, 0.2518]], "relaxed_in": "r²SCAN", "before_relaxation": {"source": "a calculated one from the Alexandria database", "space_group": "Cmmm", "cell": {"a": 4.417, "b": 13.252, "c": 6.277}, "sites": [["Sc", "2a", 0, 0, 0], ["Sc", "4i", 0, 0.3331, 0], ["Sc", "4j", 0, 0.3317, 0.5], ["Hf", "2d", 0, 0, 0.5], ["Co", "4l", 0, 0.5, 0.2562], ["Co", "8n", 0, 0.1642, 0.2517]]}}, "values": {"formation_energy_eV_per_atom": -0.327, "energy_above_hull_meV_per_atom": 1, "cohesive_energy_eV_per_atom": 4.9, "band_gap_eV": 0.0, "states_at_fermi_level_per_eV_per_atom": 0.36, "unenhanced_sommerfeld_coefficient_mJ_per_K2_per_mol_of_atoms": 0.84, "density_g_per_cm3": 6.76, "volume_Å3_per_atom": 15.49, "magnetic_order": "ferromagnetic", "kind_of_order_is_decided_in_this_method": true, "net_moment_μB_per_formula_unit": 1.96, "formation_energy_with_spin_orbit_eV_per_atom": -0.329, "band_gap_with_spin_orbit_eV": 0.0, "states_at_fermi_level_with_spin_orbit_per_eV_per_atom": 0.35, "dimensions_of_bonding": 3, "is_polar": false, "nearest_neighbours_Å": {"Hf–Co": 2.69, "Sc–Co": 2.7}, "neighbours": {"Sc1": "8 Co (4 at 2.70 and 4 at 2.74 Å), 4 Sc at 3.14 Å and 2 Hf at 3.14 Å", "Sc2": "8 Co (4 at 2.73, 2 at 2.74 and 2 at 2.75 Å) and 6 Sc at 3.14 Å", "Sc3": "8 Co (6 at 2.71 and 2 at 2.72 Å), 4 Sc (2 at 3.11 and 2 at 3.14 Å) and 2 Hf at 3.15 Å", "Hf": "8 Co (4 at 2.69 and 4 at 2.70 Å) and 6 Sc (2 at 3.14 and 4 at 3.15 Å)", "Co1": "2 Hf at 2.70 Å, 6 Sc (2 at 2.71 and 4 at 2.74 Å) and 6 Co (1 at 3.07, 4 at 3.12 and 1 at 3.21 Å)", "Co2": "1 Hf at 2.69 Å, 7 Sc at 2.70 to 2.75 Å and 6 Co (3 at 3.12, 1 at 3.17 and 2 at 3.18 Å)"}, "lowest_mixture_of_other_formulas": [{"formula": "Sc3HfCo4", "space_group": "Pmmm", "share_of_atoms": 0.667, "formation_energy_eV_per_atom": -0.345, "structure_is_from": "Alexandria"}, {"formula": "ScCo", "space_group": "Pm-3m", "share_of_atoms": 0.333, "formation_energy_eV_per_atom": -0.295, "structure_is_from": "the Materials Project"}], "energy_above_that_mixture_meV_per_atom": 1}, "notes_on_the_results": {"notes": ["The relaxed crystal is itself among the listed phases, one from Alexandria."]}, "run_times": {"relaxation_and_ground_state": ["The learned potential PET-OMat, first guess at the structure, which DFT may not use (12 atoms): 8 s on 4 vCPUs (AMD EPYC).", "r²SCAN single point (12 atoms, 48 k-points, spin-polarised): 33 s on 4 vCPUs (AMD EPYC).", "r²SCAN single point, 4 runs (spin-polarised, light settings): from 29 s (12 atoms, 270 k-points) to 11 min (24 atoms, 210 k-points) on 16 vCPUs (AMD EPYC), summing to 18 min.", "r²SCAN relaxation, 10 runs (spin-polarised): from 19 s (12 atoms, 192 k-points, 5 steps) to 74 s (24 atoms, 96 k-points, 5 steps) on 16 vCPUs (AMD EPYC), summing to 6.8 min.", "r²SCAN single point, 2 runs (12 atoms): 18 s (48 k-points, spin-polarised) and 20 s (270 k-points, light settings) on 4 vCPUs (AMD EPYC).", "r²SCAN single point, 33 runs (spin-polarised): from 12 s (12 atoms, 270 k-points, light settings) to 86 s (24 atoms, 288 k-points) on 16 vCPUs (AMD EPYC), summing to 20 min.", "r²SCAN single point, with its SCF unconverged (24 atoms, 210 k-points, spin-polarised, light settings): 5.2 min on 16 vCPUs (AMD EPYC).", "r²SCAN single point with band energies (12 atoms, 576 k-points, bands at 214 k-points, spin-polarised): 59 s on 16 vCPUs (AMD EPYC).", "r²SCAN single point with density of states (12 atoms, 135 k-points, 1,080-point k-mesh for the density of states, spin-polarised): 18 s on 16 vCPUs (AMD EPYC).", "r²SCAN+SOC single point with density of states (12 atoms, 135 k-points, 1,080-point k-mesh for the density of states): 1.8 min on 16 vCPUs (AMD EPYC).", "Together these used 14 vCPU-hours."]}}